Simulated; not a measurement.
{"formula": "AmScSb", "space_group": "P4/nmm", "property": "magnetic ground state among collinear orders", "method": {"name": "r²SCAN+rVV10", "program": "dft", "known_error": "On compounds of Ce, Yb and the actinides in our tests, it told rightly whether a magnet has a net moment or is an antiferromagnet in 29 of 41, and gave moments to 30 of 43 that have no magnetic order."}, "notes": ["The moments are spins alone, and a site's is that within a sphere whose radius is about 0.4 of its atom's shortest bond.", "The values with spin–orbit coupling rest on a further run, with no atom moved and the spins started along c. All the others leave it out.", "The polarisation is averaged over about 0.1 eV.", "Nearly all the compounds of Am from which the hull is built are copies of like elements' compounds, so a missing competing phase is likelier than usual.", "A partly filled 5f shell has several states in r²SCAN, and a calculation can end in one that is up to 0.1 eV per atom above the lowest, with another gap and another ranking of the magnetic orders. In our tests, r²SCAN's volumes for metals with moments on americium ran from 4 to 15% too large. In our tests against measurement, r²SCAN bound trivalent americium too weakly, by about 0.8 eV for each Am atom, and tetravalent by 0.4. So it can make americium divalent where it really isn't.", "The moments on americium are the spins alone, without the orbital moment. In trivalent americium, the usual kind, the orbital moment cancels the spin, so americium may really have no moment.", "r²SCAN+rVV10 can give a metal moments that are too large, or that the real one lacks, and can choose the wrong order."], "caution": "Some of these results are doubtful; see the notes after them.", "values": {"magnetic_order": "ferromagnetic", "kind_of_order_is_decided_in_this_method": true, "net_moment_μB_per_formula_unit": 8.93, "magnetisation_T": 1.27, "site_moments_μB": {"Am": 6.78, "Sc": 0.79, "Sb": -0.08}, "spin_polarisation_at_fermi_level_percent": 68, "with_spin_orbit": {"sizes_of_spin_moments_μB": {"Am": 6.57, "Sc": 0.79}, "net_spin_moment_μB_per_formula_unit": 8.74}, "without_it_on_the_same_k_points": {"sizes_of_spin_moments_μB": {"Am": 6.78, "Sc": 0.79}, "net_spin_moment_μB_per_formula_unit": 8.92}, "list_of_orders": [{"order": "parallel spins", "energy_meV_per_magnetic_atom": 0}, {"order": "spins opposed in none of the Am–Am pairs at 3.95 Å, none at 4.49 Å and all at 6.62 Å", "energy_meV_per_magnetic_atom": 83}, {"order": "spins opposed in 1/4 of the Am–Am pairs at 3.95 Å, 1/4 at 4.49 Å and 3/4 at 6.62 Å", "energy_meV_per_magnetic_atom": 128}, {"order": "spins opposed in all of the Am–Am pairs at 3.95 Å, none at 4.49 Å and all at 6.62 Å", "energy_meV_per_magnetic_atom": 222}]}, "structure": {"origin_choice": 2, "cell": {"a": 4.487, "c": 8.161}, "sites": [["Am", "2c", 0.25, 0.25, 0.356], ["Sc", "2a", 0.75, 0.25, 0], ["Sb", "2c", 0.25, 0.25, 0.7555]], "relaxed_in": "r²SCAN+rVV10", "starting_structure": "a guess, made by putting other elements into another crystal's structure, with its cell estimated from like compounds, by learned potentials and a fit to DFT's volumes"}, "ground_state": {"method": "r²SCAN+rVV10", "program": "dft", "energy_above_hull_meV_per_atom": 12}, "notes_on_the_results": {"notes": ["By their coarse meshes of k-points, the list's energies can be several meV off.", "The crystal lies 12 meV per atom above another structure of this formula, one built by analogy with a form of NdScSb, in space group I4/mmm.", "This is the lowest state found from eight collinear starts. The list's distances and energies, per Am, are from rougher runs with fewer k-points, on the structure relaxed from parallel spins. With the two compared states relaxed and with the full k-points, the best other state lies 60 meV per Am higher. The list leaves out further states, from +225 up.", "It isn't a half-metal: the minority spin has a gap of 1.29 eV, but the Fermi level lies 0.27 eV above it. DFT can miss strong correlation in the 5f bands of americium, so the real states at the Fermi level may be quite different.", "Spin–orbit coupling takes the ground state's density of states at the Fermi level from 0.51 to 0.79 per eV per atom. So large a change may come from a sharp peak, and is then unreliable."]}}